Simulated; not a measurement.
{"formula": "YMgZn", "space_group": "P6_3/mmc", "property": "electric field gradients and quadrupole couplings", "method": {"name": "r²SCAN", "program": "dft", "known_error": "In our tests on 74 crystals, 83 quadrupole couplings of various elements lay typically 10% from the measured ones, and within 25% four times in five, though small ones can be far off."}, "notes": ["The gradients are for atoms at rest. Vzz is the tensor's principal value of largest size. A coupling is the size of eQVzz/h, for the isotope's tabulated quadrupole moment Q (Stone, IAEA, INDC(NDS)-0833, 2021)."], "caution": "Some of these results are doubtful; see the notes after them.", "structure": {"cell": {"a": 5.021, "c": 6.117}, "sites": [["Y", "2c", "1/3", "2/3", 0.25], ["Mg", "2a", 0, 0, 0], ["Zn", "2d", "1/3", "2/3", 0.75]], "relaxed_in": "r²SCAN", "starting_structure": "a calculated one from the Open Quantum Materials Database"}, "values": {"sites": {"Y": {"Vzz_1e21_V_per_m2": -2.87, "asymmetry": 0.0}, "Mg": {"Vzz_1e21_V_per_m2": 0.07, "asymmetry": 0.0, "isotope": "25Mg", "quadrupole_coupling_size_MHz": 0.336, "highest_NQR_line_MHz": 0.101}, "Zn": {"Vzz_1e21_V_per_m2": -1.14, "asymmetry": 0.0, "Vzz_axis": "along c (towards a neighbouring Y)", "isotope": "67Zn", "quadrupole_coupling_size_MHz": 3.35, "highest_NQR_line_MHz": 1.01}}}, "ground_state": {"method": "r²SCAN", "program": "dft", "energy_above_hull_meV_per_atom": 21, "magnetic_order": "none"}, "notes_on_the_results": {"notes": ["At Zn, a coarser mesh of k-points changes the gradient by 8%.", "At Y and Mg, a coarser mesh of k-points may change the gradient by up to a quarter, or by 0.04 × 10²¹ V/m² where it is small.", "The remaining notes are on the crystal's structure and ground state.", "The crystal lies 21 meV per atom above another structure of this formula, one from the Materials Project in space group P-62m."]}, "run_times": {"this_property": ["r²SCAN single point with electric field gradients, 2 runs (6 atoms): 9 s (1,859 k-points) and 14 s (3,584 k-points) on 4 vCPUs (AMD EPYC)."]}}